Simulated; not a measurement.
{"formula": "Ag2ZnSiS4", "space_group": "Pmn2_1", "property": "point defect", "of": {"defect": "P on Si's site"}, "method": {"name": "HSE06 supercell at one k-point, with the atoms held where r²SCAN left them after a search in PBEsol, and corrected for its size", "program": "VASP 6.6.1, with our DFT code for the band gap and the permittivities, and pydefect 0.10.1 for the correction"}, "notes": ["Charges from +1 to −1 were calculated, in a supercell of 48 atoms whose images lie 9.5 Å apart. There, at one mean-value k-point, away from Γ, VASP relaxed twelve defect structures with PBEsol, and then, with r²SCAN, the best at each charge that the defect held. A relaxation stops, often at its first step in the second functional, once it is predicted to gain under 4 meV more in the first or 8 meV in the second, and that gain is counted. One that runs out of steps may have up to 50 meV left. The size correction (after Kumagai and Oba) uses a static permittivity of 7.9 to 8.8 by axis.", "Only the nearest neighbours are listed, so longer bonds may be left out.", "The remaining notes are on the crystal's structure and ground state.", "r²SCAN puts Cu's and Ag's filled d levels too high, so such a compound's gap is typically 0.6 to 1.1 eV too narrow, and can close."], "caution": "Some of these results are doubtful; see the notes after them.", "structure": {"cell": {"a": 7.321, "b": 7.045, "c": 6.444}, "sites": [["Ag", "4b", 0.2395, 0.1662, 0], ["Zn", "2a", 0, 0.3614, 0.4809], ["Si", "2a", 0, 0.6637, 0.9849], ["S", "2a", 0, 0.3909, 0.8452], ["S", "2a", 0, 0.6522, 0.3152], ["S", "4b", 0.2387, 0.8196, 0.8904]], "relaxed_in": "r²SCAN", "starting_structure": "a calculated one from the Open Quantum Materials Database"}, "values": {"host_band_gap_eV": 2.54, "stable_charges": [1, -1], "transition_levels": [{"charges": "+1/-1", "above_valence_band_eV": 1.83, "below_conduction_band_eV": 0.71}]}, "ground_state": {"method": "r²SCAN", "program": "our DFT code", "energy_above_hull_meV_per_atom": 14, "magnetic_order": "none"}, "notes_on_the_results": {"notes": ["VASP then ran HSE06 on three of the defect's structures and on the perfect cell, with the atoms held. Those are the states that were stable in r²SCAN or might become so, and the hybrid hasn't tested any other charge. The valence-band top is the perfect cell's highest level, moved by r²SCAN's step from its k-point to the true top, and the gap of 2.5 eV is HSE06's by our DFT code.", "As the Fermi level rises through the gap, the defect's charge goes from +1 to −1. (+1/−1) lies 1.83 eV above the valence-band top and 0.71 eV below the conduction-band bottom. It takes more than one electron at once (negative U), and there the charge 0 lies 0.22 eV higher.", "Counting from the valence-band top, the study from r²SCAN's energies, in the same gap, has (+1/−1) at 1.73 eV.", "At a charge of +1, it has 4 S at 2.05 to 2.10 Å, where Si had 4 S at 2.12 to 2.15 Å. At a charge of −1, it has 3 S at 2.14 Å, where Si had 4 S at 2.12 to 2.15 Å (of which 1 S is now 3.58 Å away), and lies 1.4 Å off the site.", "HSE06 often makes so wide a gap too narrow, by a few tenths of an eV or, in the widest, by over 2 eV, so levels may lie further from one edge or both than is given, and one just inside the true gap may be missed.", "The remaining notes are on the crystal's structure and ground state.", "The crystal lies 14 meV per atom above another structure of this formula, one from the Materials Project in space group Pc."], "on_the_method": {"known_error": "Twenty donors' levels were 0.13 eV from measured ones on average, but the eight deeper than 0.1 eV were 0.3 off and the worst 1.2."}}, "run_times": {"this_property": ["Our DFT code, r²SCAN single point (16 atoms, 36 k-points): 12 s on 4 vCPUs (AMD EPYC).", "Our DFT code, HSE06 single point (16 atoms, 36 k-points): 84 s on 16 vCPUs (AMD EPYC).", "Our DFT code, r²SCAN single point with band energies (16 atoms, 54 k-points, bands at 4 k-points): 16 s on 4 vCPUs (AMD EPYC).", "Our DFT code, r²SCAN DFPT Γ-point phonons, permittivity and Born charges with their ground state (16 atoms, 48 k-points, 150-point k-mesh for the density and further k-points of its own for the field's response): 2.2 min on 16 vCPUs (AMD EPYC).", "pydefect, finite-size charge corrections, 18 runs: 1 to 3 s each on 4 vCPUs (AMD EPYC), summing to 35 s.", "Its runs, timed or not, include those on the perfect crystal, and the semilocal search for the defect's structures."]}}